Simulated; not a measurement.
{"material": "amorphous Nb₅₅Ga₄₅ oxide", "family": "optical oxide films and glasses", "design": {"base": "Nb", "second": "Ga", "second_percent": 45, "third": null, "third_percent": 0, "fourth": null, "fourth_percent": 0}, "nominal_atomic_percent": {"Ga": 14.75, "Nb": 18.03, "O": 67.21}, "method": "One cell of this glass, which learned potentials quenched from the melt and DFT then relaxed. One cell's values scatter about the glass's. Springs kept the hot anions from pairing. So fast a quench leaves more disorder than a real glass has, and the composition may really crystallise or unmix. VASP then calculated the cells in r²SCAN+rVV10 at one k-point, without spin. A cell counts as relaxed if no force is over 0.15 eV/Å. A learned potential proposes how the ions follow a strain or a field, and directions in which it slides are pinned. That can leave one cell's modulus a fifth too high. The moduli are Voigt's averages, an upper bound. Neighbours are counted within 1.32 times the cation's usual distance to its three nearest anions, and their means are over the cations. The mean bond length averages each kind of bond's median. The formation energy is from the elements' crystals and molecules, whose runs had their own cutoff and k-meshes, with no correction. The electrons' responses are plain r²SCAN's. The spectrum is of independent electrons on a finer mesh, with the empty bands raised by HSE06's shift. Tauc's line is fitted where α is 30,000 to 200,000 per cm, and no gap is given where it ends well below the cells' lowest transitions. The index is at 633 nm, from ε∞ in a finite field, with that spectrum's dispersion.", "check_against_measurements": {"summary": "Against measurements on dense films and bulk glasses of oxides and oxynitrides, this method's mean error, and its root-mean-square error in a change, were: density 1% low and 5% (45 cases); Young's modulus 18% low and 21% (29 cases); index 1% high and 3% (34 cases); dielectric constant κ 3% low and 37% (76 cases); Tauc gap 13% low and 23% (31 cases, and 1 with no value). Over amorphous materials of all sorts, they were 1% high and 2% for 50 bond lengths, and 1% high and 13% for 53 coordination numbers. No formation energy or thermal conductivity was compared.", "properties": {"density": {"bar": "met", "least_change_taken_as_resolved": "12%"}, "Young's modulus": {"bar": "missed, with an error in a change of 21% (23% among films), against a bar of 11% and 64% for predicting no change", "least_change_taken_as_resolved": "26%"}, "refractive index": {"bar": "missed, with an error in a change of 4.1% among films, against a bar of 3.5% and 19% for predicting no change", "least_change_taken_as_resolved": "7%"}, "dielectric constant κ": {"bar": "missed, with an error in a change of 37% (45% among films), against a bar of 15% and 90% for predicting no change", "least_change_taken_as_resolved": "57%"}, "Tauc gap": {"bar": "missed, with an error in a change of 23%, against a bar of 9% and 39% for predicting no change", "least_change_taken_as_resolved": "26%"}, "mean bond length": {"bar": "missed, with an error in a change of 2.7% among films, against a bar of 2% and 22% for predicting no change", "least_change_taken_as_resolved": "4%"}, "mean coordination number": {"bar": "missed, with an error in a change of 13% (15% among films), against a bar of 10% and 69% for predicting no change", "least_change_taken_as_resolved": "17%"}}}, "atoms_in_the_cell": {"Ga": 14, "Nb": 18, "O": 66}, "density_g_per_cm3": 4.489, "youngs_modulus_gpa": 65.29, "mean_coordination": 5.0, "mean_bond_length_angstrom": 1.915, "formation_energy_ev_per_atom": -2.522, "static_dielectric_constant": 15.905, "refractive_index": 2.019, "tauc_gap_ev": 4.458, "bulk_modulus_gpa": 45.467, "shear_modulus_gpa": 25.895, "electronic_dielectric_constant": 3.905, "hse06_gap_between_levels_at_gamma_ev": 4.277, "failures": [], "structure_from_the_learned_potential": {"cubic_cell_side_angstrom": 11.149, "positions_angstrom": {"Ga": [[7.424, 4.764, 8.783], [1.728, 0.423, 10.844], [9.588, 3.162, 7.109], [2.389, 7.506, 9.217], [2.791, 10.793, 8.361], [0.171, 0.235, 2.587], [0.202, 9.223, 8.89], [10.758, 0.705, 5.769], [10.39, 9.359, 0.329], [4.172, 9.379, 10.874], [3.316, 10.799, 2.446], [1.329, 2.415, 7.971], [2.732, 6.985, 3.898], [8.056, 10.376, 2.003]], "Nb": [[0.976, 3.905, 0.567], [7.408, 0.392, 5.381], [11.143, 5.714, 8.57], [7.205, 6.014, 0.748], [7.057, 2.443, 2.885], [9.499, 6.323, 5.64], [4.047, 4.675, 8.361], [7.336, 8.949, 9.995], [6.202, 6.699, 6.304], [4.816, 4.278, 4.72], [5.415, 8.496, 2.762], [10.41, 3.353, 3.565], [2.319, 1.944, 4.697], [8.559, 2.649, 10.59], [9.02, 11.013, 8.303], [10.514, 6.651, 2.638], [4.288, 9.293, 5.715], [4.017, 6.077, 0.757]], "O": [[1.493, 0.867, 8.932], [1.618, 2.199, 0.267], [2.939, 3.227, 8.346], [9.44, 5.627, 8.95], [7.439, 2.234, 0.965], [6.76, 6.267, 8.009], [10.511, 10.091, 7.512], [3.315, 1.229, 3.311], [5.538, 5.099, 1.295], [7.391, 0.543, 3.077], [5.102, 8.122, 6.962], [10.667, 1.941, 2.37], [1.685, 10.894, 1.595], [0.794, 0.331, 4.313], [5.51, 8.972, 9.737], [2.04, 9.106, 8.333], [2.863, 8.128, 5.304], [5.399, 3.287, 3.139], [8.505, 3.533, 3.121], [0.636, 10.086, 10.539], [6.063, 10.286, 5.401], [10.894, 6.649, 6.814], [11.001, 4.666, 1.94], [0.131, 3.82, 7.766], [1.378, 1.511, 6.349], [10.177, 3.117, 11.095], [4.6, 9.957, 1.403], [5.43, 7.708, 4.459], [1.092, 6.889, 3.163], [7.94, 7.365, 5.933], [8.842, 4.735, 6.421], [3.632, 10.716, 6.756], [5.807, 7.492, 1.057], [6.401, 5.285, 4.911], [7.179, 9.007, 2.82], [10.313, 5.192, 4.257], [3.717, 7.318, 2.348], [9.739, 7.565, 4.042], [10.114, 1.385, 7.452], [10.483, 7.746, 1.138], [5.714, 3.931, 8.667], [7.826, 7.208, 10.539], [3.79, 2.825, 5.511], [6.918, 2.147, 4.888], [2.576, 4.903, 1.114], [0.455, 7.426, 9.414], [4.608, 5.271, 6.587], [4.266, 5.582, 10.121], [9.912, 10.414, 1.806], [10.088, 2.543, 5.223], [8.447, 6.043, 2.016], [7.657, 0.752, 7.203], [3.177, 7.803, 10.859], [8.89, 0.89, 9.908], [0.83, 4.832, 10.171], [3.382, 10.883, 10.162], [4.119, 9.748, 3.74], [7.478, 10.101, 0.287], [1.293, 3.243, 3.953], [9.192, 11.011, 5.119], [2.459, 5.994, 8.253], [7.641, 9.659, 8.262], [7.611, 4.54, 10.691], [3.489, 5.3, 4.085], [9.49, 9.375, 9.84], [8.427, 3.199, 8.656]]}}, "structure_relaxed_by_dft": {"cubic_cell_side_angstrom": 11.107, "positions_angstrom": {"Ga": [[7.459, 4.795, 8.718], [1.742, 0.421, 10.821], [9.529, 3.147, 7.035], [2.432, 7.467, 9.156], [2.82, 10.805, 8.333], [0.189, 0.215, 2.601], [0.256, 9.206, 8.797], [10.781, 0.48, 5.866], [10.366, 9.301, 0.285], [4.2, 9.344, 10.834], [3.336, 10.784, 2.435], [1.3, 2.422, 7.974], [2.709, 6.975, 3.893], [8.042, 10.316, 1.979]], "Nb": [[0.941, 3.879, 0.572], [7.376, 0.389, 5.346], [0.01, 5.71, 8.516], [7.175, 5.988, 0.753], [7.002, 2.416, 2.847], [9.43, 6.344, 5.619], [4.048, 4.632, 8.342], [7.334, 8.882, 9.898], [6.113, 6.702, 6.308], [4.806, 4.257, 4.691], [5.4, 8.463, 2.756], [10.374, 3.322, 3.595], [2.312, 1.926, 4.743], [8.5, 2.633, 10.54], [8.982, 10.996, 8.252], [10.453, 6.614, 2.625], [4.232, 9.307, 5.703], [3.98, 6.052, 0.763]], "O": [[1.477, 0.865, 8.931], [1.642, 2.201, 0.282], [2.946, 3.176, 8.348], [9.407, 5.627, 8.92], [7.365, 2.175, 0.931], [6.704, 6.315, 8.026], [10.551, 10.106, 7.394], [3.278, 1.25, 3.311], [5.507, 5.074, 1.304], [7.368, 0.52, 3.068], [5.013, 8.131, 6.965], [10.683, 1.936, 2.37], [1.7, 10.836, 1.59], [0.817, 0.269, 4.332], [5.508, 8.91, 9.662], [2.114, 9.085, 8.27], [2.8, 8.152, 5.284], [5.339, 3.266, 3.112], [8.458, 3.48, 3.084], [0.674, 10.025, 10.481], [6.032, 10.235, 5.4], [10.842, 6.663, 6.784], [10.937, 4.655, 1.95], [0.122, 3.832, 7.701], [1.355, 1.466, 6.369], [10.133, 3.066, 11.059], [4.643, 9.947, 1.4], [5.376, 7.674, 4.465], [1.075, 6.873, 3.137], [7.862, 7.359, 5.913], [8.76, 4.756, 6.431], [3.592, 10.785, 6.68], [5.782, 7.471, 1.037], [6.369, 5.276, 4.903], [7.171, 8.951, 2.82], [10.217, 5.173, 4.252], [3.699, 7.313, 2.341], [9.698, 7.563, 4.04], [10.078, 1.386, 7.458], [10.406, 7.69, 1.109], [5.736, 3.927, 8.603], [7.831, 7.167, 10.506], [3.762, 2.843, 5.54], [6.849, 2.138, 4.857], [2.538, 4.899, 1.129], [0.496, 7.411, 9.365], [4.591, 5.287, 6.576], [4.237, 5.555, 10.075], [9.895, 10.377, 1.766], [9.987, 2.51, 5.211], [8.395, 6.013, 2.046], [7.626, 0.781, 7.172], [3.184, 7.772, 10.828], [8.819, 0.856, 9.862], [0.815, 4.793, 10.125], [3.419, 10.867, 10.136], [4.131, 9.738, 3.734], [7.489, 10.008, 0.25], [1.272, 3.243, 4.035], [9.151, 10.932, 5.127], [2.434, 5.941, 8.191], [7.629, 9.612, 8.161], [7.584, 4.51, 10.654], [3.468, 5.289, 4.085], [9.499, 9.334, 9.715], [8.412, 3.182, 8.62]]}}, "run_times": ["melt and quench on the learned potential PET-MAD-S 1.6 (with VASP's single points, to correct its pressure), 4 runs (98 atoms): 3,573 to 4,198 s each on 4 vCPUs (Intel Xeon).", "r²SCAN+rVV10 relaxation in VASP, 6 runs (97 to 98 atoms): 1,068 to 2,608 s each on 16 vCPUs (AMD EPYC, Intel Xeon).", "r²SCAN response to a field in VASP, 4 runs (97 to 98 atoms): 3,193 to 6,743 s each on 16 vCPUs (AMD EPYC).", "r²SCAN response to a field in VASP (again, by damped steps, as the Born charges had missed their sum rule), 3 runs (97 to 98 atoms): 7,053 to 7,201 s each on 16 vCPUs (AMD EPYC, Intel Xeon).", "r²SCAN+rVV10 force constants in VASP, 4 runs (97 to 98 atoms): 1,333 to 1,748 s each on 16 vCPUs (AMD EPYC).", "r²SCAN+rVV10 elastic constants in VASP, 6 runs (97 to 98 atoms): 2,208 to 4,363 s each on 16 vCPUs (AMD EPYC, Intel Xeon).", "HSE06 levels in VASP, 4 runs (97 to 98 atoms): 290 to 619 s each on 16 vCPUs (AMD EPYC, Intel Xeon).", "r²SCAN optical spectrum in VASP, 4 runs (97 to 98 atoms): 877 to 2,735 s each on 16 vCPUs (AMD EPYC, Intel Xeon).", "melt and quench on the learned potential PET-MAD-S 1.6 (with VASP's single points, to correct its pressure), 2 runs (97 atoms): 2,340 to 2,925 s each on 16 vCPUs (Intel Xeon)."]}